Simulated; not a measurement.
{"formula": "Y3CoCu", "space_group": "C2/m", "property": "plasma frequency and Fermi velocity", "method": {"name": "r²SCAN", "program": "The DFT code and BoltzTraP2 26.3.1", "known_error": "In our tests on 28 metals, its plasma frequencies missed the measured ones by 13% in the median and were mostly too high, most of all in the magnets Fe and FeSn, at 1.7 and 2.6 times the measured."}, "notes": ["BoltzTraP2 interpolated the bands from 2658 irreducible k-points. The sums over the Fermi surface are at 300 K, without spin–orbit coupling. The plasma frequency is Drude's, unscreened. All electrons are taken to have one mean free path λ, which isn't calculated. Correlations that make electrons heavier are left out.", "These are the figures of the magnetic order that is given, and can change much with that order.", "The remaining notes are on the crystal's structure and ground state.", "r²SCAN puts the magnetic metals Cr, Fe and Co too low in energy beside many of their compounds, so one that has been made can seem unstable, most of all where that element is among its competing phases.", "r²SCAN can give a metal moments that are too large, or that the real one lacks, and can choose the wrong order."], "structure": {"cell": {"a": 10.538, "b": 6.329, "c": 7.663, "beta": 111.27}, "sites": [["Y", "4i", 0.0048, 0, 0.2376], ["Y", "4i", 0.3084, 0, 0.6606], ["Y", "4i", 0.309, 0, 0.1504], ["Co", "4g", 0, 0.3272, 0], ["Cu", "4h", 0, 0.3081, 0.5]], "relaxed_in": "r²SCAN", "starting_structure": "a calculated one from the Alexandria database"}, "values": {"plasma_frequency_eV": 1.71, "rms_fermi_velocity_1e5_m_per_s": 1.77, "resistivity_times_mean_free_path_1e-16_ohm_m2": 31.8, "lowest_plasma_frequency_eV": 1.31, "highest_plasma_frequency_eV": 2.22, "resistivity_times_mean_free_path_along_best_axis_1e-16_ohm_m2": 18.3, "resistivity_times_mean_free_path_along_worst_axis_1e-16_ohm_m2": 54.2}, "ground_state": {"method": "r²SCAN", "program": "dft", "energy_above_hull_meV_per_atom": 84, "magnetic_order": "antiferromagnetic"}, "notes_on_the_results": {"notes": ["The plasma frequency is 2.22 eV along b, 1.45 at 17° from [10−1] and 1.31 at 2° from [101], with a root mean square of 1.71. On their own k-mesh, these sums have 0.85 states per eV and atom at the Fermi level.", "The resistivity times λ is 18.3 × 10⁻¹⁶ Ω m² along b, 46.7 at 16° from c and 54.2 at 16° from the normal to the bc plane, with a harmonic mean of 31.8."]}, "run_times": {"this_property": ["r²SCAN single point with band energies, 20 runs (20 atoms, 192 k-points, spin-polarised): from 82 s (bands at 57 k-points) to 3.9 min (bands at 332 k-points) on 16 vCPUs (AMD EPYC), summing to 56 min.", "BoltzTraP2, band interpolation and Boltzmann transport, 5 runs (20 atoms, 26 bands): from 4 s (57 irreducible k-points) to 37 s (2,658 irreducible k-points) on 4 vCPUs (AMD EPYC), summing to 58 s.", "Together these used 15 vCPU-hours."]}}